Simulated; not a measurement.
{"material": "amorphous SiO₂/largely crystalline HfO₂ with an oxide layer of 50% Mg and 50% W", "family": "dipole layers between amorphous silica and largely crystalline hafnia", "design": {"dopant": "Mg", "codopant": "W", "share": 50}, "added_cations_1e14_per_cm2": {"Mg": 3.63, "W": 3.63}, "method": "Learned potentials made this structure. NEP89 quenched the two films, and PET-MAD relaxed them, and then, with every mass set to 25 u, melted the middle of the stack at 5000 K, held it at 3200 K for 4.5 ps, cooled it to 1400 K in 9 ps and then to 100 K, and relaxed it. r²SCAN at 500 eV (PAW, Γ point, dipole correction) then relaxed it for up to 12 steps, towards 0.12 eV/Å. Atoms tagged 0 stayed where the potentials put them, and those tagged 2 moved as one body. The undoped stacks' and crystalline oxides' values were calculated beforehand in the DFT code, with the same PAW files. A threshold shift is the vacuum step of a blank, which is the same stack with a layer of HfO₂, less this stack's.", "check_against_measurements": "This method missed its check: for six elements, differences between mean shifts were 0.32 V off, where 0.25 was allowed and predicting no change gives 0.44. That supports a large change's direction, and not its size. The other quantities are unchecked. No measured shift was compared for W.", "limits": "There is no silicon channel, gate metal or fixed charge, and the layer was put at the interface by hand. The potentials have no explicit long-range electrostatics. PET-MAD's energies favour large dipoles more than r²SCAN's do, so it probably exaggerates differences between layers. The slab's free faces can set its gap. The melt's height is fixed by an assumed volume for each oxide, which the added thickness mostly repeats.", "note": "This is one small glass. Its step scatters from glass to glass by 0.6 to 1.2 V, depending on the layer, so only the mean of many is a prediction. A state's shares are as the DFT code divides it among the atoms, and another division would give other shares.", "zero_of_the_shifts": "The blank only adds HfO₂ to HfO₂, which should shift nothing, yet its vacuum step lies 0.26 ± 0.05 V from that of the stack with no layer, for an unknown cause. So the zero of these shifts is unsure by about that much, and those from the blank were mostly more negative than the measured ones. This layer's mean shift is negative from the blank and positive from the stack with no layer, so the calculation doesn't show which way it moves a threshold.", "threshold_shift_of_all_cells_V": {"mean": -0.218, "standard_error": 0.084, "cells": 128, "mean_from_the_stack_with_no_layer": 0.047}, "r2SCAN": {"vacuum_step_hafnia_less_silica_eV": 0.077, "slab_gap_eV": 2.801, "highest_filled_state_shares": {"O": 0.93, "Si": 0.0, "Hf": 0.06, "W": 0.01, "Mg": 0.01}, "lowest_empty_state_shares": {"O": 0.41, "Si": 0.04, "Hf": 0.0, "W": 0.55, "Mg": 0.0}, "threshold_shift_V": -1.602, "largest_force_left_eV_per_angstrom": 0.565, "dopants": {"Mg": {"effective_coordination_number": 4.2, "oxygen_bond_angstrom": 2.034, "share_of_its_oxygens_on_Si": 0.39, "share_of_its_oxygens_on_Hf": 0.56}, "W": {"effective_coordination_number": 4.09, "oxygen_bond_angstrom": 1.809, "share_of_its_oxygens_on_Si": 0.16, "share_of_its_oxygens_on_Hf": 0.58}}, "Si_O_Si_bridges": 43, "oxygens_on_one_Si": 10, "O_O_bonds": 0}, "structure_from_the_learned_potentials": {"cell_angstrom": [10.5, 10.5, 29.0], "elements": "O Si Si O O O Si O O O O Si O Si Si O Si Si O O O Si Si O O O O O O O O O Si O O O Si Si O O O Si O O O O Si O Si O Si O O O O Si O O Si Si O O Si Si O O Si O Si O O O Hf O O Hf O O Hf O O O Hf Hf Hf O O Hf O O Hf O O Hf O O O Hf O O O O O O Hf Hf O O O O O O O O O O O Hf Hf O O O O O O Hf Hf O O Hf O O Hf Hf Hf O O O O Hf O Hf Hf Hf O O W O O Mg Mg O W O O Mg O W O O Mg O W O O O O O", "tags": "110111100111101011111011101101111001010000000011000001100111110010010000122122112221122122111222111111122111211212221221112122122211222221111221111111111111111111111111", "positions_angstrom": [[1.788, 2.663, 9.342], [1.555, 7.971, 9.241], [0.545, 3.571, 8.687], [8.406, 3.337, 12.104], [10.326, 4.205, 9.973], [0.009, 7.614, 14.024], [3.249, 0.596, 12.723], [4.433, 6.752, 5.1], [5.133, 9.379, 5.596], [8.498, 9.709, 10.42], [4.898, 5.684, 9.348], [9.644, 6.643, 10.775], [8.933, 9.854, 13.147], [8.955, 9.348, 6.737], [5.322, 9.328, 11.641], [5.259, 4.156, 5.156], [0.669, 6.382, 13.28], [8.291, 9.096, 11.931], [10.493, 4.0, 19.912], [4.46, 1.761, 9.483], [5.272, 3.209, 14.966], [8.358, 6.497, 7.99], [2.547, 8.482, 11.92], [2.322, 9.736, 12.895], [3.789, 3.805, 10.806], [4.256, 7.725, 7.538], [8.598, 6.232, 9.588], [0.576, 2.9, 15.91], [6.817, 6.023, 7.914], [4.73, 10.485, 12.569], [8.891, 7.624, 11.755], [6.701, 8.781, 12.183], [5.675, 0.712, 9.242], [9.848, 2.943, 7.713], [9.446, 10.3, 7.951], [4.161, 8.114, 11.664], [4.066, 5.213, 5.534], [3.161, 2.407, 10.232], [5.896, 3.523, 7.566], [5.955, 1.586, 5.641], [10.474, 4.151, 5.423], [6.244, 3.152, 6.02], [1.408, 8.662, 7.774], [2.59, 8.597, 5.533], [10.284, 9.016, 5.811], [8.441, 7.936, 7.31], [4.476, 1.806, 15.149], [9.69, 1.459, 10.153], [6.064, 0.06, 6.254], [7.864, 3.404, 5.834], [1.165, 8.214, 6.241], [2.559, 4.74, 5.086], [1.379, 4.453, 7.59], [7.266, 1.138, 9.209], [2.753, 1.38, 11.413], [1.242, 4.994, 6.038], [0.971, 6.608, 6.069], [2.602, 6.681, 9.267], [5.481, 3.833, 11.332], [8.712, 0.387, 9.358], [5.465, 9.894, 10.15], [6.498, 3.95, 9.983], [9.262, 3.897, 6.498], [3.867, 6.323, 8.327], [2.045, 8.943, 10.434], [5.434, 0.229, 7.754], [4.122, 8.143, 5.939], [0.202, 7.343, 9.762], [6.134, 4.733, 8.628], [9.126, 5.378, 7.14], [7.634, 10.082, 6.097], [3.843, 5.244, 7.133], [5.065, 4.671, 16.433], [5.481, 7.666, 22.097], [5.48, 10.39, 21.903], [3.647, 2.109, 18.445], [8.98, 7.666, 22.095], [7.232, 5.18, 23.858], [0.419, 7.57, 18.362], [7.263, 9.662, 18.631], [8.983, 10.389, 21.904], [0.23, 2.739, 23.908], [8.981, 3.887, 23.485], [8.886, 0.095, 19.558], [9.192, 1.668, 16.042], [3.73, 5.181, 23.858], [8.979, 2.416, 22.095], [3.894, 7.618, 18.39], [3.73, 7.989, 23.91], [7.23, 2.738, 23.914], [6.272, 9.901, 16.706], [7.594, 8.1, 15.306], [7.245, 1.079, 20.336], [8.982, 9.136, 23.487], [0.231, 7.988, 23.91], [0.232, 10.431, 23.861], [4.733, 8.655, 19.792], [1.909, 5.084, 19.744], [7.082, 5.309, 16.43], [5.193, 3.428, 18.044], [9.008, 6.42, 18.77], [2.196, 8.822, 18.528], [7.175, 4.583, 19.982], [0.23, 5.181, 23.858], [1.981, 3.886, 23.485], [9.538, 9.153, 15.056], [0.569, 6.529, 20.262], [5.051, 5.922, 18.109], [7.23, 10.429, 23.86], [3.497, 3.577, 19.944], [3.449, 2.043, 16.394], [8.982, 5.14, 21.901], [5.14, 0.66, 18.014], [1.982, 10.389, 21.903], [5.481, 5.14, 21.902], [5.481, 2.415, 22.098], [8.12, 10.456, 15.987], [5.481, 3.887, 23.485], [7.23, 6.551, 22.385], [0.192, 5.712, 16.814], [5.242, 6.218, 14.877], [0.218, 1.142, 20.289], [1.981, 2.415, 22.096], [3.68, 0.855, 20.154], [3.731, 2.739, 23.911], [3.73, 1.3, 22.386], [5.138, 4.733, 19.733], [7.231, 7.988, 23.912], [1.98, 5.14, 21.902], [1.981, 9.136, 23.486], [10.398, 9.199, 19.562], [3.724, 6.187, 20.261], [0.23, 6.55, 22.384], [5.482, 9.137, 23.487], [0.229, 1.3, 22.385], [1.98, 7.667, 22.094], [3.731, 10.43, 23.862], [9.347, 1.311, 18.081], [2.164, 6.396, 18.206], [1.716, 10.296, 19.768], [1.833, 1.084, 18.181], [7.23, 1.301, 22.387], [3.73, 6.551, 22.384], [5.634, 10.365, 19.788], [0.121, 0.364, 15.298], [10.209, 8.432, 16.779], [1.32, 4.567, 16.164], [5.438, 5.215, 12.116], [0.526, 2.623, 12.507], [1.722, 1.204, 15.978], [6.959, 3.364, 13.621], [3.099, 4.946, 16.048], [8.883, 4.757, 19.34], [4.972, 8.439, 16.923], [5.409, 0.53, 15.306], [3.925, 6.016, 11.368], [1.107, 5.196, 14.307], [7.003, 6.398, 15.02], [10.401, 5.728, 11.939], [8.829, 3.821, 17.888], [0.366, 2.43, 18.722], [8.122, 2.706, 14.957], [9.859, 2.917, 11.307], [1.771, 3.782, 17.99], [5.83, 2.561, 12.185], [3.218, 1.465, 14.078], [7.753, 5.487, 13.749], [2.069, 6.999, 12.431]]}, "structure_after_r2SCAN": {"cell_angstrom": [10.5, 10.5, 29.0], "elements": "O Si Si O O O Si O O O O Si O Si Si O Si Si O O O Si Si O O O O O O O O O Si O O O Si Si O O O Si O O O O Si O Si O Si O O O O Si O O Si Si O O Si Si O O Si O Si O O O Hf O O Hf O O Hf O O O Hf Hf Hf O O Hf O O Hf O O Hf O O O Hf O O O O O O Hf Hf O O O O O O O O O O O Hf Hf O O O O O O Hf Hf O O Hf O O Hf Hf Hf O O O O Hf O Hf Hf Hf O O W O O Mg Mg O W O O Mg O W O O Mg O W O O O O O", "tags": "110111100111101011111011101101111001010000000011000001100111110010010000122122112221122122111222111111122111211212221221112122122211222221111221111111111111111111111111", "positions_angstrom": [[1.806, 2.673, 9.306], [1.604, 8.041, 9.256], [0.545, 3.571, 8.687], [8.401, 3.239, 12.074], [10.325, 4.134, 10.011], [0.238, 7.845, 13.817], [3.247, 0.77, 12.746], [4.433, 6.752, 5.1], [5.133, 9.379, 5.596], [8.4, 9.681, 10.312], [4.911, 5.694, 9.337], [9.664, 6.806, 10.77], [9.215, 10.064, 12.868], [8.955, 9.348, 6.737], [5.4, 9.561, 11.758], [5.259, 4.156, 5.156], [0.817, 6.542, 13.154], [8.347, 9.209, 11.873], [10.66, 4.646, 19.868], [4.471, 1.841, 9.398], [5.185, 3.754, 14.799], [8.358, 6.497, 7.99], [2.669, 8.642, 11.9], [2.347, 9.878, 12.875], [3.812, 3.841, 10.79], [4.256, 7.725, 7.538], [8.722, 6.268, 9.555], [0.526, 3.259, 15.928], [6.817, 6.023, 7.914], [4.733, 10.662, 12.687], [8.749, 7.659, 11.742], [6.787, 9.1, 12.345], [5.697, 0.797, 9.216], [9.848, 2.943, 7.713], [9.446, 10.3, 7.951], [4.302, 8.296, 11.759], [4.066, 5.213, 5.534], [3.186, 2.463, 10.187], [5.896, 3.523, 7.566], [5.955, 1.586, 5.641], [10.474, 4.151, 5.423], [6.244, 3.152, 6.02], [1.408, 8.662, 7.774], [2.59, 8.597, 5.533], [10.284, 9.016, 5.811], [8.441, 7.936, 7.31], [4.421, 2.343, 15.02], [9.75, 1.359, 10.119], [6.064, 0.06, 6.254], [7.864, 3.404, 5.834], [1.165, 8.214, 6.241], [2.559, 4.74, 5.086], [1.379, 4.453, 7.59], [7.295, 1.206, 9.137], [2.785, 1.431, 11.359], [1.242, 4.994, 6.038], [0.971, 6.608, 6.069], [2.556, 6.697, 9.202], [5.469, 3.847, 11.292], [8.7, 0.386, 9.314], [5.507, 10.075, 10.246], [6.517, 3.95, 9.97], [9.262, 3.897, 6.498], [3.867, 6.323, 8.327], [2.238, 9.012, 10.378], [5.434, 0.229, 7.754], [4.122, 8.143, 5.939], [0.207, 7.643, 9.865], [6.134, 4.733, 8.628], [9.126, 5.378, 7.14], [7.634, 10.082, 6.097], [3.843, 5.244, 7.133], [5.09, 5.247, 16.297], [5.466, 8.24, 21.974], [5.465, 10.963, 21.781], [3.617, 2.798, 18.344], [8.966, 8.239, 21.973], [7.218, 5.753, 23.736], [0.464, 8.206, 18.238], [7.24, 10.305, 18.52], [8.968, 10.962, 21.782], [0.215, 3.312, 23.786], [8.966, 4.46, 23.363], [8.859, 0.71, 19.453], [9.222, 1.874, 15.856], [3.715, 5.754, 23.736], [8.964, 2.989, 21.973], [3.91, 8.23, 18.272], [3.715, 8.562, 23.788], [7.216, 3.312, 23.791], [6.254, 10.532, 16.642], [8.123, 8.11, 14.951], [7.227, 1.7, 20.216], [8.967, 9.709, 23.364], [0.217, 8.561, 23.787], [0.217, 11.004, 23.738], [4.819, 9.255, 19.618], [1.962, 5.572, 19.649], [7.201, 5.573, 16.274], [5.231, 4.084, 17.953], [9.106, 7.195, 18.404], [2.256, 9.446, 18.491], [7.235, 6.162, 20.112], [0.215, 5.754, 23.736], [1.967, 4.459, 23.362], [9.759, 9.419, 14.816], [0.287, 6.994, 20.15], [5.105, 6.574, 17.91], [7.216, 11.002, 23.738], [3.603, 4.26, 19.851], [3.397, 2.662, 16.251], [8.968, 5.713, 21.778], [5.117, 1.327, 17.904], [1.967, 10.962, 21.781], [5.467, 5.714, 21.78], [5.467, 2.988, 21.975], [8.176, 10.608, 15.794], [5.467, 4.46, 23.363], [7.216, 7.124, 22.262], [0.252, 6.054, 16.567], [5.48, 6.666, 14.669], [0.153, 1.764, 20.145], [1.967, 2.988, 21.973], [3.652, 1.501, 20.036], [3.716, 3.312, 23.789], [3.716, 1.873, 22.264], [5.277, 5.486, 19.596], [7.217, 8.561, 23.79], [1.965, 5.713, 21.78], [1.966, 9.709, 23.364], [10.391, 9.834, 19.369], [3.793, 6.824, 20.119], [0.215, 7.124, 22.262], [5.467, 9.71, 23.364], [0.215, 1.873, 22.263], [1.966, 8.24, 21.971], [3.716, 11.003, 23.739], [9.263, 1.865, 17.89], [2.12, 6.983, 18.21], [1.697, 10.956, 19.636], [1.817, 1.684, 18.058], [7.215, 1.874, 22.264], [3.716, 7.124, 22.262], [5.602, 11.008, 19.677], [0.219, 0.719, 15.08], [10.631, 8.881, 16.495], [1.398, 4.899, 16.055], [5.566, 5.212, 12.112], [0.55, 2.631, 12.488], [1.73, 1.604, 15.949], [6.908, 3.57, 13.542], [3.121, 5.578, 15.97], [9.046, 5.82, 19.565], [4.971, 9.09, 16.776], [5.434, 1.139, 15.217], [4.087, 6.234, 11.715], [1.225, 5.331, 14.146], [7.27, 6.548, 14.788], [10.518, 5.918, 11.846], [8.706, 4.555, 18.44], [0.155, 3.136, 18.588], [8.019, 2.902, 14.925], [9.854, 2.813, 11.293], [1.898, 4.278, 17.897], [5.801, 2.587, 12.167], [3.18, 1.777, 14.008], [7.893, 5.478, 13.57], [2.256, 7.113, 12.364]]}, "run_times": ["melt and quench of 2 cells with the learned potential PET-MAD, 64 runs (168 atoms): 2,163 to 6,279 s each on 4 vCPUs (AMD EPYC, Intel Xeon).", "r²SCAN relaxation, 128 runs (168 atoms): 108 to 1,215 s each on 16 vCPUs (AMD EPYC, Intel Xeon).", "HSE06 single point, 4 runs (168 atoms): 489 to 774 s each on 16 vCPUs (AMD EPYC)."]}